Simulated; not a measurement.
{"formula": "Ba2Sr9Ca", "space_group": "P4/mmm", "property": "magnetic moments under pressure", "method": {"name": "r²SCAN, from cells of slightly less and more volume with the shape and atoms relaxed, at 0 K", "program": "dft", "known_error": "In our tests of r²SCAN on three strongly magnetic metals, the net moment's fall with pressure was within 12% of the measured one in two of them, but three times too small in YFe₂, and in 29 crystals whose d ln m/d ln V was 1 or more, another meta-GGA found no magnetic order in half, and typically differed by a factor of two in the rest."}, "caution": "Some of these results are doubtful; see the notes after them.", "values": {"log_moment_slope_with_log_volume": -0.87, "hydrostatic_bulk_modulus_GPa": 11.2}, "structure": {"cell": {"a": 6.136, "c": 18.44}, "sites": [["Ba", "2g", 0, 0, 0.3285], ["Sr", "1c", 0.5, 0.5, 0], ["Sr", "2e", 0, 0.5, 0.5], ["Sr", "2h", 0.5, 0.5, 0.3273], ["Sr", "4i", 0, 0.5, 0.156], ["Ca", "1a", 0, 0, 0]], "relaxed_in": "r²SCAN", "starting_structure": "a calculated one from the Alexandria database"}, "ground_state": {"method": "r²SCAN", "program": "dft", "energy_above_hull_meV_per_atom": 23, "magnetic_order": "ferromagnetic"}, "notes_on_the_results": {"notes": ["With 2% less and more volume (steps of 0.02 in ln V), and the shape and atoms relaxed, in the same magnetic order, the pressure changes by +0.23 and −0.22 GPa, which is a bulk modulus of 11.2 GPa. Each 1% of volume changes a by 0.46% and c by 0.08%.", "The integral of the spin density's size, which is 0.31 μB per atom, changes by +2.08% when squeezed and by −1.40% when stretched, so d ln m/d ln V is −0.87. The net moment changes by −0.094 and +0.055 μB per formula unit.", "Its elastic constants didn't settle whether the structure is mechanically stable, and these results are for it with its symmetry kept.", "The remaining notes are on the crystal's structure and ground state.", "DFT often gives a metal weak moments that the real one lacks, so this one's may not be real."]}, "run_times": {"this_property": ["r²SCAN relaxation in a fixed cell, 5 runs (12 atoms, 128 k-points, spin-polarised): from 61 s (1 step) to 1.8 min (3 steps) on 16 vCPUs (AMD EPYC), summing to 6.8 min."]}}